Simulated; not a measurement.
{"formula": "K2PbPaS4", "space_group": "P2/m", "property": "effective masses", "method": {"name": "r²SCAN+rVV10 without spin–orbit coupling or phonons, as the bare bands' conductivity masses, averaged over each edge's carriers at 300 K", "program": "The DFT code and BoltzTraP2 26.3.1"}, "notes": ["A carrier's mass is the harmonic mean over directions.", "The distance to the next band is the least at one k-point, among the states within 0.1 eV of the edge.", "The moments are held in their order, which a real crystal may have lost at 300 K. Another order, even of nearly the same energy, can halve or double a heavy mass.", "Values are capped at 50 mₑ. A heavier mass is only rough, and the interpolation's noise can make it far too light.", "The magnetic cell is 4 times as large as the crystal's primitive cell. That folds the bands, so the next band can be the same one, brought from another wavevector.", "In reality an actinide's 5f bands are much changed by spin–orbit coupling and by correlation, which are left out, so the figures for any edge that is made of them are only a rough guide.", "The remaining notes are on the crystal's structure and ground state.", "Few compounds of Pa have been made, so a missing competing phase is likelier than usual.", "A partly filled 5f shell has several states in r²SCAN, and a calculation can end in one that is up to 0.1 eV per atom above the lowest, with another gap and another ranking of the magnetic orders.", "r²SCAN puts the filled 5f levels of protactinium too high and the empty ones too low, so the real gap may be much wider than r²SCAN's.", "With spin–orbit coupling a gap in r²SCAN+rVV10 is usually too narrow, so it needn't be nearer the real one than the gap without.", "r²SCAN+rVV10 can choose the wrong magnetic order, or give one to a crystal that really has none."], "caution": "Some of these results are doubtful; see the notes after them.", "structure": {"cell": {"a": 7.324, "b": 4.182, "c": 7.59, "beta": 108.15}, "sites": [["K", "1a", 0, 0, 0], ["K", "1e", 0.5, 0.5, 0], ["Pb", "1f", 0, 0.5, 0.5], ["Pa", "1g", 0.5, 0, 0.5], ["S", "2m", 0.2629, 0, 0.712], ["S", "2n", 0.2816, 0.5, 0.2923]], "relaxed_in": "r²SCAN+rVV10", "starting_structure": "a calculated one from the Alexandria database"}, "values": {"electron_mass_mₑ": 9.8, "electron_masses_by_direction_mₑ": {"at 7° from a": 3.8, "at 7° from the normal to the ab plane": 24, "along b": "over 50"}, "electron_density_of_states_mass_mₑ": 5.9, "effective_density_of_conduction_states_at_300_K_per_cm3": 3.6e+20, "distance_to_the_next_conduction_band_of_its_spin_eV": 0.1, "hole_mass_mₑ": "over 50", "hole_masses_by_direction_mₑ": {"at 3° from the normal to the bc plane": "over 50", "at 3° from c": "over 50", "along b": "over 50"}, "hole_density_of_states_mass_mₑ": 18, "effective_density_of_valence_states_at_300_K_per_cm3": 2e+21, "distance_to_the_next_valence_band_of_its_spin_eV": 0.07}, "ground_state": {"method": "r²SCAN+rVV10", "program": "dft", "energy_above_hull_meV_per_atom": 9, "magnetic_order": "antiferromagnetic"}, "notes_on_the_results": {"notes": ["Electrons: 3.81 mₑ at 7° from a, 24.3 at 7° from the normal to the ab plane and 270 along b, with a harmonic mean of 9.76. Their density-of-states mass, with all bands and valleys, is 5.94 mₑ. At the edge's own wavevector, the next band of its spin lies 0.15 eV higher. Among the states within 0.1 eV of the edge, that vertical distance falls to about 0.10 eV.", "Holes: 630 mₑ at 3° from the normal to the bc plane, 990 at 3° from c and 1100 along b, with a harmonic mean of 850. Their density-of-states mass, with all bands and valleys, is 18.5 mₑ. At the edge's own wavevector, the next band of its spin lies 0.08 eV lower. Among the states within 0.1 eV of the edge, that vertical distance falls to about 0.07 eV.", "The gap of these bands, 0.67 eV, is well under HSE06's, 2.14, so their edges may be other states than the real ones, or have other shapes.", "The remaining notes are on the crystal's structure and ground state.", "The ground state's moments on protactinium are the spins alone, without the orbital moments that spin–orbit coupling brings. The real moments on protactinium, and their order, may be quite different, or they may vanish.", "Against the structure on which the magnetic orders were first compared, the lowest one's relaxation strains the crystal by up to 1.4%.", "The ground state's band edges weren't searched for again with spin–orbit coupling, so its gap with that may be too wide."], "on_the_method": {"known_error": "We have no test on magnets or on bands as narrow as its electrons' and holes', whose masses depend strongly on the functional, and whose real carriers often hop as small polarons."}}, "run_times": {"this_property": ["r²SCAN+rVV10 single point with band energies, 4 runs (32 atoms, 48 k-points, spin-polarised): from 3.9 min (bands at 98 k-points) to 13 min (bands at 320 k-points) on 16 vCPUs (Intel Xeon), summing to 34 min.", "BoltzTraP2, band interpolation and Boltzmann transport (32 atoms, 14 bands, 90 irreducible k-points): 4 s on 4 vCPUs (Intel Xeon).", "Together these used 9.1 vCPU-hours."]}}